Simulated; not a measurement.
{"formula": "CaB2S4", "space_group": "Cccm", "property": "large polarons", "method": {"name": "r²SCAN, by Fröhlich's model and Feynman's solution of it, from the band masses, the Born charges and the vibrations at Γ", "program": "dft", "known_error": "In our tests on six simple semiconductors and halides, the electrons' coupling lay within 20% of the value that follows from measurements in five (listed by Devreese, arXiv:cond-mat/0004497) and was half of it in CuCl (whose measured phonon we took from memory), and holes, edges of d or f bands and compounds of Pb, Bi or Po weren't tested."}, "notes": ["Masses are in electron masses, at the polar phonons' energy from each band edge, and α is the Fröhlich coupling. The model leaves out short-range forces, which can trap a carrier whatever its α.", "Here k is in the reciprocal vectors of the cell that is given.", "The remaining notes are on the crystal's structure and ground state.", "The gap in r²SCAN is typically 20 to 30% too narrow, by our tests."], "structure": {"cell": {"a": 5.179, "b": 9.852, "c": 9.879}, "sites": [["Ca", "4a", 0, 0, 0.25], ["B", "8l", 0.0004, 0.2549, 0], ["S", "8k", 0.25, 0.25, 0.1454], ["S", "8l", 0.2427, 0.8955, 0]], "relaxed_in": "r²SCAN", "starting_structure": "a guess, made by putting other elements into another crystal's structure, and relaxing or resizing it with learned potentials"}, "values": {"electron_frohlich_coupling": 1.29, "electron_polaron_binding_meV": 52, "electron_polaron_mass_m_e": 0.75, "hole_frohlich_coupling": null, "hole_polaron_binding_meV": null, "hole_polaron_mass_m_e": null, "mean_longitudinal_polar_phonon_meV": 40}, "ground_state": {"method": "r²SCAN", "program": "dft", "energy_above_hull_meV_per_atom": 0, "magnetic_order": "none"}, "notes_on_the_results": {"notes": ["ε∞ is 4.98 and ε₀ is 8.72, and 1/ε∞ − 1/ε₀, as a mean over directions, is 0.0864. The longitudinal polar modes that screen most lie between 23 and 89 meV. One mean stands for them only roughly.", "Electrons, at the zone-boundary point k = (0, 1, 0): the conductivity mass is 0.59, and α uses ⟨√m⟩² = 0.59. Summed over the polar modes, α is 1.29, and with a mean phonon of 40 meV the length √(ħ/2mω) is 12.7 Å. The polaron is bound by 52.1 meV, and its mass is 0.75.", "Holes, at Γ: the conductivity mass is 0.66, and α uses ⟨√m⟩² = 0.86. Summed over the polar modes, α is 1.56, and with a mean phonon of 39 meV the length √(ħ/2mω) is 10.6 Å. The polaron is bound by 62.7 meV, and its mass is 1.0. With the band's anisotropy, the coupling is taken to add to the polaron's mass as α = 2.13 would in a round band. By direction and band, the masses run from about 0.34 to 7.9 or more, so one mass stands for them only roughly. None of these numbers for the holes counts as a value, since in r²SCAN another valley at the zone-boundary point k = (0, 1, 0), or a flat stretch of the band, lies within 0.05 eV of their edge, and the model leaves that out."]}, "run_times": {"this_property": ["r²SCAN DFPT Γ-point phonons, permittivity and Born charges with their ground state (14 atoms, 81 k-points, further k-points of its own for the field's response): 24 s on 16 vCPUs (AMD EPYC).", "r²SCAN single point with band energies, 5 runs (14 atoms, 48 k-points): from 7 s (bands at 1 k-point) to 27 s (bands at 56 k-points) on 4 vCPUs (Intel Xeon), summing to 75 s.", "Together these used 11 vCPU-minutes."]}}